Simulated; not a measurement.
{"material": "3 layers of GaS, stacked as AbbA BccB CaaC", "series": ["3 layers of GaS: the stacking changes", "GaS in rhombohedral (ABC) stacking: the number of layers changes"], "method": "Plane-wave PAW DFT in VASP, with static nuclei and a dipole correction, for a free-standing stack. It's relaxed in r²SCAN+rVV10 at 480 eV and 12×12 k-points, and again in each of rev-vdW-DF2, optB86b-vdW and LDA, on that method's own lattice. The lattice is the lone layer's. HSE06-D3(BJ) gives single points on the r²SCAN+rVV10 structures, at 350 eV and 6×6 k-points. Levels are generalised Kohn–Sham ones, on the mesh and the lines of symmetry, or for HSE06 on its mesh and at the main method's edges and valleys. Spin–orbit coupling is left out unless it's named, and starts with spin were tried in r²SCAN+rVV10. Each layer's type of structure is assumed, and it may never have been made in that form. The stacking is chosen, and keeps its threefold symmetry. It needn't be the lowest. The FFT grids are set by hand, so that compared runs share them, and VASP warns wherever one is under its accurate size.", "definitions": "A stacking's letters are its planes' sites from the bottom, with capitals for the anions and a space between layers. Two layers are parallel if the sites run the same way from the first plane of each to its second. The binding energy is against the layers alone on the same lattice, per area of one interface, and a spacing is between the facing planes of atoms. The potential's step is the electrostatic potential in the vacuum above less that below, and so is positive where the dipole points up. An electron's vacuum level is that much higher below than above. The polarisation is the dipole per area, which is ε₀ times the step. The moved electrons are those that cross the middle of a gap as the layers are put together.", "known_errors": ["Against measurements, r²SCAN+rVV10's mean absolute error, as a share of their mean, is 16% for the steps of BN's and four dichalcogenides' parallel stacks of 2 to 6 layers (chiefly Wang et al., arXiv:2108.07659, and Cao et al., arXiv:2407.20303; 14 values, mostly too low; 18% in changes between like cases, with 13 of 16 the right way; mark met); 0.3% for hexagonal layers' lattice constants, against their bulk crystals' (11 values, mostly too high; 2.2% in changes between like cases, with 53 of 53 the right way; mark met); 1.6% for the distances between layers' middles, against their bulk crystals' (13 values, mostly too high; 3.4% in changes between like cases, with 67 of 67 the right way; mark met). The marks are our own, and were set beforehand.", "r²SCAN+rVV10's steps are 10% off measured ones in bilayers and 20% in thicker stacks, for BN and dichalcogenides. It puts MoS₂'s above those of WS₂, MoSe₂ and WSe₂, where the one study of all four puts it lowest.", "The LDA has no long-range dispersion. Its binding energies in an early sample of bilayers differ from r²SCAN+rVV10's by 34% (144 cases, mostly below, and 50% at worst).", "Band edges and gaps weren't checked against measurements. These methods' gaps, HSE06's included, are usually under a free layer's quasiparticle gap."], "layers": [{"layer": "GaS", "structure": "of GaSe's type", "r²SCAN+rVV10": {"own_lattice_constant_A": 3.576, "strain_percent": 0.0, "size_of_its_own_step_V": 0.0}}], "each_layer_against_the_one_below": ["parallel", "parallel"], "lattice_constant_A": {"r²SCAN+rVV10": 3.576, "rev-vdW-DF2": 3.6, "optB86b-vdW": 3.592, "LDA": 3.532}, "binding_energy_meV_per_A2": {"r²SCAN+rVV10": 15.46, "LDA": 8.47}, "spacings_from_the_bottom_A": {"r²SCAN+rVV10": [3.19, 3.19], "rev-vdW-DF2": [3.127, 3.127], "optB86b-vdW": [3.125, 3.125], "LDA": [3.017, 3.017]}, "potential's_step_mV": {"r²SCAN+rVV10": -20.2, "rev-vdW-DF2": -32.5, "optB86b-vdW": -31.2, "LDA": -46.3, "HSE06-D3(BJ)": -13.6}, "methods_agree_on_its_sign": "yes", "polarisation_pC_per_m": {"r²SCAN+rVV10": -0.179, "rev-vdW-DF2": -0.288, "optB86b-vdW": -0.276, "LDA": -0.41, "HSE06-D3(BJ)": -0.12}, "rise_of_the_mean_potential_at_the_atoms_from_each_layer_to_the_next_mV": {"r²SCAN+rVV10": [-4.6, -15.9], "rev-vdW-DF2": [-9.6, -22.9], "rev-vdW-DF2 with spin–orbit coupling": [-9.6, -22.9], "optB86b-vdW": [-9.1, -22.0], "LDA": [-18.3, -28.7], "HSE06": [-0.2, -13.4]}, "electrons_moved_up_across_each_gap_1e12_per_cm2": {"r²SCAN+rVV10": [0.49, 0.54]}, "gap_eV": {"r²SCAN+rVV10": 2.183, "rev-vdW-DF2": 1.847, "rev-vdW-DF2 with spin–orbit coupling": 1.846, "optB86b-vdW": 1.898, "LDA": 1.722, "HSE06": 2.66}, "valence_and_conduction_edges_against_the_vacuum_above_eV": {"r²SCAN+rVV10": [-6.053, -3.87], "rev-vdW-DF2": [-6.01, -4.162], "rev-vdW-DF2 with spin–orbit coupling": [-6.008, -4.162], "optB86b-vdW": [-5.984, -4.085], "LDA": [-5.915, -4.193], "HSE06": [-6.357, -3.697]}, "their_places": {"r²SCAN+rVV10": ["0.10 of the way from Γ to K, with 24%, 52% and 25% on the layers from the bottom", "M, with 23%, 53% and 24% on the layers from the bottom"], "rev-vdW-DF2 with spin–orbit coupling": ["0.13 of the way from Γ to K, with 23%, 51% and 26% on the layers from the bottom", "Γ, with 32%, 41% and 28% on the layers from the bottom"], "HSE06": ["0.12 of the way from Γ to M, with 24%, 52% and 25% on the layers from the bottom", "M, with 23%, 52% and 25% on the layers from the bottom"]}, "r²SCAN+rVV10_structure": {"cell_A": [[3.0972, -1.7882, 0.0], [3.0972, 1.7882, 0.0], [0.0, 0.0, 35.0]], "fractional_positions": {"S": "0.0000 0.0000 0.2122; 0.0000 0.0000 0.3433; 0.3333 0.3333 0.4345; 0.3333 0.3333 0.5655; 0.6667 0.6667 0.6567; 0.6667 0.6667 0.7878", "Ga": "0.3333 0.3333 0.2429; 0.3333 0.3333 0.3126; 0.6667 0.6667 0.4652; 0.6667 0.6667 0.5348; 0.0000 0.0000 0.6874; 0.0000 0.0000 0.7571"}}, "run_times": ["r²SCAN+rVV10 relaxation in VASP, 3 runs (4 atoms): 370 to 464 s each on 8 vCPUs (AMD EPYC).", "r²SCAN+rVV10 relaxation in VASP (12 atoms): 1,539 s on 16 vCPUs (AMD EPYC).", "r²SCAN+rVV10 single point and bands in VASP (12 atoms): 444 s on 32 vCPUs (AMD EPYC).", "rev-vdW-DF2 relaxation in VASP, 2 runs (4 atoms): 102 to 238 s each on 8 vCPUs (AMD EPYC, Intel Xeon).", "rev-vdW-DF2 relaxation in VASP (12 atoms): 1,093 s on 16 vCPUs (AMD EPYC).", "rev-vdW-DF2 single point and bands in VASP (12 atoms): 457 s on 16 vCPUs (Intel Xeon).", "rev-vdW-DF2 single point and bands with spin–orbit coupling in VASP (12 atoms): 1,294 s on 32 vCPUs (Intel Xeon).", "optB86b-vdW relaxation in VASP, 2 runs (4 atoms): 101 to 241 s each on 8 vCPUs (AMD EPYC).", "optB86b-vdW relaxation in VASP (12 atoms): 1,007 s on 16 vCPUs (AMD EPYC).", "optB86b-vdW single point and bands in VASP (12 atoms): 484 s on 16 vCPUs (AMD EPYC).", "LDA relaxation in VASP, 2 runs (4 atoms): 70 to 93 s each on 8 vCPUs (AMD EPYC, Intel Xeon).", "LDA relaxation in VASP (12 atoms): 234 s on 16 vCPUs (AMD EPYC).", "LDA single point and bands in VASP (12 atoms): 243 s on 16 vCPUs (AMD EPYC).", "r²SCAN+rVV10 single points with spin in VASP (12 atoms): 1,875 s on 16 vCPUs (AMD EPYC).", "r²SCAN+rVV10 single points of the layers, together and alone, in VASP (12 atoms): 916 s on 16 vCPUs (AMD EPYC).", "HSE06-D3(BJ) single point in VASP (12 atoms): 1,137 s on 32 vCPUs (AMD EPYC)."]}